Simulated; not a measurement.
{"series": "Exchange of hydroxide, oxide or water for HF, to give Mo(V) with 3 × fluoride, at a net charge of q", "what_changes": "the net charge q, by protons", "about": "These values are gathered from the members' own records, and the series may have further members that aren't given here. A pair of members is compared in the methods that have both. The methods disagree on it if two put it in opposite orders, each by more than any stated margin, and it's otherwise too close to tell if one is within that margin. Signs are counted likewise. A percentage is null where the mean size is within the margin. Agreement between methods doesn't show that they're right.", "quantities": [{"quantity": "log₁₀ K of exchange, with 12 outer waters", "methods_and_checks": ["Single points in def2-TZVPD and SMD water, with any CCSD(T) in a local approximation (DLPNO) and near its basis limit, on B3LYP-D4's structures and vibrations of the lowest forms that a learned potential proposed, at 25 °C. Any CCSD(T) has ωB97M-V's outer waters. All methods share their arrangements, which scatter by about 6 kJ/mol a solute, so small differences between members may be chance. We found too few measured constants of this sort to check it. As a rough guide, this is the check of our binding constants. Against 553 binding constants that were measured, or follow from measured constants, ωB97M-V's values with 12 outer waters were 2.5 powers of ten off on average (50% of their mean size), with a mean error of +1.8."], "members": [{"member": "q = 0", "note": "[MoOF₂(OH)(H₂O)₂] + HF ⇌ [MoOF₃(H₂O)₂] + H₂O. Its record lists a doubt.", "ωB97M-V": 3.9, "PBE0-D3(BJ)": 3.2, "r²SCAN-D4": 2.6}, {"member": "q = −1", "note": "[MoOF₂(OH)₂]⁻ + HF ⇌ [MoOF₃(OH)(H₂O)]⁻.", "ωB97M-V": 5.0, "PBE0-D3(BJ)": 1.7, "r²SCAN-D4": 3.1}], "agreement": {"margin": 0.5, "all methods": {"on_each_member's_sign": {"agree": 2, "disagree": 0}, "on_each_pair's_order": {"agree": 0, "disagree": 1}}, "PBE0-D3(BJ) against ωB97M-V": {"on_each_member's_sign": {"agree": 2, "disagree": 0}, "on_each_pair's_order": {"agree": 0, "disagree": 1}, "mean_difference": -2.0, "mean_absolute_difference_as_percent_of_the_mean_size": 44.9, "mean_absolute_difference_in_changes_between_members_as_percent_of_their_mean_size": 236.4}, "r²SCAN-D4 against ωB97M-V": {"on_each_member's_sign": {"agree": 2, "disagree": 0}, "on_each_pair's_order": {"agree": 0, "disagree": 0, "too_close_to_tell": 1}, "mean_difference": -1.6, "mean_absolute_difference_as_percent_of_the_mean_size": 36.0, "mean_absolute_difference_in_changes_between_members_as_percent_of_their_mean_size": 54.5}}}, {"quantity": "log₁₀ K of exchange, with no outer waters", "methods_and_checks": ["Single points in def2-TZVPD and SMD water, with any CCSD(T) in a local approximation (DLPNO) and near its basis limit, on B3LYP-D4's structures and vibrations of the lowest forms that a learned potential proposed, at 25 °C. Each species' form was chosen by ωB97M-V, allowing for outer waters, and so needn't be its lowest without them, or in another method. We found too few measured constants of this sort to check it. As a rough guide, this is the check of our binding constants. Against 553 binding constants that were measured, or follow from measured constants, ωB97M-V's values with no outer waters were 9.3 powers of ten off on average (185% of their mean size), with a mean error of +9.3."], "members": [{"member": "q = 0", "note": "[MoOF₂(OH)(H₂O)₂] + HF ⇌ [MoOF₃(H₂O)₂] + H₂O. Its record lists a doubt.", "ωB97M-V": 7.1, "PBE0-D3(BJ)": 6.5, "r²SCAN-D4": 7.2, "LC-ωPBE-D3(BJ)": 7.5}, {"member": "q = −1", "note": "[MoOF₂(OH)₂]⁻ + HF ⇌ [MoOF₃(OH)(H₂O)]⁻.", "ωB97M-V": 6.2, "PBE0-D3(BJ)": 4.7, "r²SCAN-D4": 6.3, "LC-ωPBE-D3(BJ)": 5.9}], "agreement": {"margin": 0.5, "all methods": {"on_each_member's_sign": {"agree": 2, "disagree": 0}, "on_each_pair's_order": {"agree": 1, "disagree": 0}}, "PBE0-D3(BJ) against ωB97M-V": {"on_each_member's_sign": {"agree": 2, "disagree": 0}, "on_each_pair's_order": {"agree": 1, "disagree": 0}, "mean_difference": -1.05, "mean_absolute_difference_as_percent_of_the_mean_size": 15.8, "mean_absolute_difference_in_changes_between_members_as_percent_of_their_mean_size": 100.0}, "r²SCAN-D4 against ωB97M-V": {"on_each_member's_sign": {"agree": 2, "disagree": 0}, "on_each_pair's_order": {"agree": 1, "disagree": 0}, "mean_difference": 0.1, "mean_absolute_difference_as_percent_of_the_mean_size": 1.5, "mean_absolute_difference_in_changes_between_members_as_percent_of_their_mean_size": 0.0}, "LC-ωPBE-D3(BJ) against ωB97M-V": {"on_each_member's_sign": {"agree": 2, "disagree": 0}, "on_each_pair's_order": {"agree": 1, "disagree": 0}, "mean_difference": 0.05, "mean_absolute_difference_as_percent_of_the_mean_size": 5.3, "mean_absolute_difference_in_changes_between_members_as_percent_of_their_mean_size": 77.8}}}, {"quantity": "the product's shortest bond from the centre to that ligand, in Å", "methods_and_checks": ["B3LYP-D4 in C-PCM water, with no outer waters. Each species' form was chosen by ωB97M-V, allowing for outer waters, and so needn't be its lowest without them, or in another method."], "members": [{"member": "q = 0", "note": "In [MoOF₃(H₂O)₂].", "B3LYP-D4": 1.921}, {"member": "q = −1", "note": "In [MoOF₃(OH)(H₂O)]⁻.", "B3LYP-D4": 1.957}]}]}